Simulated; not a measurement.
{"formula": "MnSbS2Br", "space_group": "C2/m", "property": "a calculation that gave no result", "of": {"calculation": "the peeling of one layer"}, "method": {"name": "the peeling of one layer, for the crystal as relaxed in r²SCAN+rVV10", "program": "The DFT code for the ground state"}, "notes": ["Those differ slightly, which adds to the error of any difference between the runs, and can by itself fail a check.", "The remaining notes are on the crystal's structure and ground state.", "Without a U, the gap in r²SCAN+rVV10 of a compound with moments on an open d shell can be several times too narrow.", "r²SCAN+rVV10 can choose the wrong magnetic order, or give one to a crystal that really has none."], "structure": {"cell": {"a": 12.559, "b": 3.84, "c": 9.47, "beta": 91.63}, "sites": [["Mn", "2a", 0, 0, 0], ["Mn", "2c", 0, 0, 0.5], ["Sb", "4i", 0.2908, 0, 0.1921], ["S", "4i", 0.0728, 0, 0.7571], ["S", "4i", 0.361, 0, 0.9489], ["Br", "4i", 0.3655, 0, 0.5672]], "relaxed_in": "r²SCAN+rVV10", "starting_structure": "a measured one from the Crystallography Open Database"}, "ground_state": {"method": "r²SCAN+rVV10", "program": "dft", "energy_above_hull_meV_per_atom": 0, "magnetic_order": "antiferromagnetic"}, "notes_on_the_results": {"notes": ["One of the crystal's layers was to be taken out into vacuum, but its magnetic electrons settled in another state than they have in the crystal, so the two energies can't be compared."]}, "run_times": {"this_calculation": ["r²SCAN+rVV10 single point, 2 runs (20 atoms, spin-polarised): 12 s (45 k-points) and 13 s (9 k-points, cell with vacuum) on 16 vCPUs (AMD EPYC).", "r²SCAN+rVV10 single point (20 atoms, 9 k-points, spin-polarised, cell with vacuum): 2.0 min on 16 vCPUs (AMD EPYC).", "Together these used 39 vCPU-minutes."]}}